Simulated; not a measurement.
{"formula": "InAsSe3", "space_group": "Cmc2_1", "property": "point defect", "of": {"defect": "interstitial As"}, "method": {"name": "HSE06 supercell at one k-point, with the atoms held where r²SCAN+rVV10 left them after a search in PBEsol, and corrected for its size", "program": "VASP 6.6.1, with our DFT code for the band gap and the permittivities, and pydefect 0.10.1 for the correction"}, "notes": ["Charges from +3 to −1 were calculated, in a supercell of 50 atoms whose images lie 10.1 Å apart. There, at one mean-value k-point, away from Γ, VASP relaxed 20 defect structures with PBEsol, and then, with r²SCAN+rVV10, the best at each charge that the defect held. A relaxation stops, often at its first step in the second functional, once it is predicted to gain under 4 meV more in the first or 8 meV in the second, and that gain is counted. One that runs out of steps may have up to 50 meV left. The size correction (after Kumagai and Oba) uses a static permittivity of 11 to 65 by axis.", "The search stops at a charge of +3, though the defect has more electrons to lose. So a level may be missing where the Fermi level is low.", "Only its likeliest places were calculated, so a lower one may have been missed. Only the nearest neighbours are listed, so longer bonds may be left out."], "caution": "The crystal's structure or ground state is in some doubt; see the notes after the results.", "structure": {"cell": {"a": 3.855, "b": 19.414, "c": 6.598}, "sites": [["In", "4a", 0, 0.162, 0], ["As", "4a", 0, 0.3522, 0.0001], ["Se", "4a", 0, 0.0791, 0.3424], ["Se", "4a", 0, 0.2502, 0.6535], ["Se", "4a", 0, 0.4164, 0.3236]], "relaxed_in": "r²SCAN+rVV10", "starting_structure": "a calculated one from the Alexandria database"}, "values": {"host_band_gap_eV": 1.22, "stable_charges": [3, 1, -1], "further_charges_may_be_stable": true, "transition_levels": [{"charges": "+3/+1", "above_valence_band_eV": 0.62, "below_conduction_band_eV": 0.6}, {"charges": "+1/-1", "above_valence_band_eV": 0.95, "below_conduction_band_eV": 0.27}]}, "ground_state": {"method": "r²SCAN+rVV10", "program": "our DFT code", "energy_above_hull_meV_per_atom": 4, "magnetic_order": "none"}, "notes_on_the_results": {"notes": ["VASP then ran HSE06 on five of the defect's structures and on the perfect cell, with the atoms held. Those are the states that were stable in r²SCAN or might become so, and the hybrid hasn't tested any other charge. The valence-band top is the perfect cell's highest level, moved by r²SCAN's step from its k-point to the true top, and the gap of 1.2 eV is HSE06's by our DFT code.", "As the Fermi level rises through the gap, the defect's charge goes from +3 to +1, then −1. (+3/+1) lies 0.62 eV above the valence-band top and 0.60 eV below the conduction-band bottom. It takes more than one electron at once (negative U), and there the charge +2 lies 0.39 eV higher. (+1/−1) lies 0.95 eV above the valence-band top and 0.27 eV below the conduction-band bottom. It takes more than one electron at once, but there the charge 0 lies 0.07 eV higher, so near that a negative U isn't shown.", "Counting from the valence-band top, the study from r²SCAN+rVV10's energies, in the same gap, has (+3/+1) at 0.50 eV; (+1/−1) at 0.86 eV.", "At a charge of +3, it has 4 Se at 2.43 to 2.81 Å. At a charge of +1, it has 2 Se at 2.38 to 2.49 Å and 1 As at 2.50 Å, and one Se atom has moved 1.1 Å away from it. At a charge of −1, it has 1 As at 2.32 Å and 1 Se at 2.40 Å, and one Se atom has moved 1.1 Å away from it.", "The remaining notes are on the crystal's structure and ground state.", "The crystal's relaxation moved far from the starting structure.", "At its size, the gap in r²SCAN+rVV10 is typically 20 to 40% too narrow, by our tests, and can be under half the real one."], "on_the_method": {"known_error": "This sort of defect wasn't checked systematically, but donors' levels deeper than 0.1 eV were 0.3 eV from measured ones on average, and anion vacancies' 0.5 eV."}}, "run_times": {"this_property": ["Our DFT code, r²SCAN single point, 2 runs (10 atoms): 11 s (36 k-points) and 25 s (144 k-points) on 4 vCPUs (AMD EPYC).", "Our DFT code, r²SCAN single point with band energies, 3 runs (10 atoms, 36 k-points): from 12 s (bands at 35 k-points) to 18 s (bands at 66 k-points) on 4 vCPUs (AMD EPYC), summing to 42 s.", "Our DFT code, HSE06 single point with band energies (10 atoms, 80 k-points, bands at 6 k-points): 5.1 min on 16 vCPUs (Intel Xeon).", "Our DFT code, r²SCAN single point with band energies (10 atoms, 135 k-points, bands at 4 k-points): 14 s on 4 vCPUs (Intel Xeon).", "Our DFT code, r²SCAN DFPT Γ-point phonons, permittivity and Born charges with their ground state (10 atoms, 135 k-points, 600-point k-mesh for the density and further k-points of its own for the field's response): 2.2 min on 16 vCPUs (Intel Xeon).", "pydefect, finite-size charge corrections, 26 runs: 2 to 3 s each on 4 vCPUs, summing to 63 s.", "Its runs, timed or not, include those on the perfect crystal, and the semilocal search for the defect's structures."]}}